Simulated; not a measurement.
{"formula": "Ba3Ag4Ge2", "space_group": "C2/m", "property": "Bader charges", "method": {"name": "r²SCAN, with Bader's analysis of the density", "program": "our DFT code", "known_error": "In our tests on over 100 crystals, our DFT code's and VASP's mean charges of an element differed by 0.01 e in the median, and by about 0.3 e at most, in perchlorates, where our DFT code's match a calculation with all the electrons."}, "notes": ["A Bader charge is not an oxidation state: in a salt it's usually smaller, and in an alloy it also counts how the atoms share the space.", "Our own script averages the atoms' charges, and gives any maximum of the density on a bond between two like atoms of a non-metal or metalloid to those atoms.", "Electrons between the atoms, as in an electride, count as an atom's unless the density has a maximum there."], "structure": {"cell": {"a": 12.311, "b": 4.678, "c": 9.31, "beta": 99.77}, "sites": [["Ba", "2a", 0, 0, 0], ["Ba", "4i", 0.3274, 0, 0.336], ["Ag", "4i", 0.0548, 0, 0.3784], ["Ag", "4i", 0.2839, 0, 0.9332], ["Ge", "4i", 0.3991, 0, 0.714]], "relaxed_in": "r²SCAN", "starting_structure": "a calculated one from the Alexandria database"}, "values": {"mean_charges_e": {"Ba": 1.29, "Ag": -0.54, "Ge": -0.87}, "mean_basin_volumes_Å3": {"Ba": 28.9, "Ag": 28.8, "Ge": 31.2}}, "ground_state": {"method": "r²SCAN", "program": "our DFT code", "energy_above_hull_meV_per_atom": 47, "magnetic_order": "none"}, "run_times": {"this_property": ["Our DFT code, r²SCAN single point with Bader charges (9 atoms, 384 k-points): 15 s on 16 vCPUs (AMD EPYC)."]}}